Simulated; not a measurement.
{"formula": "Ta2MnFe", "space_group": "Fm-3m", "property": "altermagnetism and spin splitting", "method": {"name": "r²SCAN", "program": "dft", "known_error": "Its classing of a given order agreed with a second analysis for all 137 antiferromagnets in our tests, so it is as sure as the calculated order and structure."}, "notes": ["The values leave out spin–orbit coupling.", "The remaining notes are on the crystal's structure and ground state.", "r²SCAN puts the magnetic metals Cr, Fe and Co too low in energy beside many of their compounds, so one that has been made can seem unstable, most of all where that element is among its competing phases.", "r²SCAN can give a metal moments that are too large, or that the real one lacks, and can choose the wrong order."], "structure": {"cell": {"a": 6.105}, "sites": [["Ta", "8c", 0.25, 0.25, 0.25], ["Mn", "4a", 0, 0, 0], ["Fe", "4b", 0.5, 0.5, 0.5]], "relaxed_in": "r²SCAN", "starting_structure": "a calculated one from the Alexandria database"}, "values": {"is_altermagnet": false, "largest_spin_moment_within_a_sphere_μB": 1.54}, "ground_state": {"method": "r²SCAN", "program": "dft", "energy_above_hull_meV_per_atom": 44, "magnetic_order": "antiferromagnetic"}, "notes_on_the_results": {"notes": ["In the calculated order, spins are opposed in 2/3 of the Fe–Fe pairs at 4.32 Å and in none at 6.10 Å. The real crystal's pattern can be another.", "It isn't an altermagnet, since a translation takes one spin's atoms to the other's, which makes the two spins' bands the same at every k-point. None of the orders that were searched is one."]}}